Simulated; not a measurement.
{"formula": "Y2PtAs2", "space_group": "P6_3mc", "property": "orbital make-up of the electronic states", "method": {"name": "r²SCAN, with Löwdin's projections of the states", "program": "our DFT code", "known_error": "In our tests on 61 crystals, our DFT code and VASP agreed within 0.05 eV on a centre and 1 point on a share nine times in ten, but another choice of orbitals often changes a share by 10 to 60% of itself, and typically moves a centre by 0.1 eV, or by 0.3 for an early metal's d and 0.7 for a metal's p."}, "notes": ["Our DFT code projects the states on free atoms' orbitals, made orthogonal by Löwdin's method, and our own script averages over energy, so counts and shares are approximate.", "A shell's centre is the mean energy of the middle 80% of its filled states, over all its element's atoms, and its marks are the means around their 10% and 90% points. Its count includes its share of the bonds, so a formally empty shell has one too.", "Energies are from the Fermi level, and states are counted down to −12 eV, or −17 for Y 4d, As 4s and As 4p. A shell may have gaps between its marks, so its centre is a mean and needn't be a level. Weight in a distant band can pull a mark far out, and the centre too.", "Densities of states are of both spins, and are converged to about 5%, except beside narrow peaks and in dips. Those at the Fermi level are averaged over about 0.1 eV, so beside a steep edge they take in its tail.", "The rest of the states lies in shells that aren't named, such as most elements' outer s, or in no orbital, as between the atoms. Most metals' empty p shells aren't projected on, so their neighbours' counts and shares take in part of that weight.", "The d shell of Y is wide enough to take in part of the neighbours' states, so its weight in the filled states and at the Fermi level can be too high.", "These states are calculated without spin–orbit coupling, which would split Pt 5d."], "structure": {"cell": {"a": 4.238, "c": 14.278}, "sites": [["Y", "2b", "1/3", "2/3", 0], ["Y", "2b", "1/3", "2/3", 0.2686], ["Pt", "2a", 0, 0, 0.1251], ["As", "2a", 0, 0, 0.385], ["As", "2b", "1/3", "2/3", 0.6422]], "relaxed_in": "r²SCAN", "starting_structure": "a calculated one, made by putting other elements into a structure from the Materials Project or the Crystallography Open Database and relaxing it with the learned potential PET-OMat"}, "values": {"filled_shells": {"Y 4d": {"electrons_per_atom": 1.9, "centre_eV": -3.18, "lower_mark_eV": null, "upper_mark_eV": -1.0}, "Pt 5d": {"electrons_per_atom": 8.9, "centre_eV": -3.79, "lower_mark_eV": -5.6, "upper_mark_eV": -1.6}, "As 4s": {"electrons_per_atom": 1.5, "centre_eV": -11.42, "lower_mark_eV": -12.6, "upper_mark_eV": -8.4}, "As 4p": {"electrons_per_atom": 3.9, "centre_eV": -3.25, "lower_mark_eV": -6.1, "upper_mark_eV": -1.2}}, "states_at_the_fermi_level_per_eV_per_atom": 0.14, "mean_states_per_eV_per_atom_in_ranges_from_the_fermi_level": {"−1.5 to 0 eV": 0.41, "−0.3 to 0 eV": 0.12, "0 to 0.3 eV": 0.21, "0 to 1.5 eV": 0.3}, "shares_at_the_fermi_level_percent": {"Y 4d": 66, "As 4p": 15, "Pt 5d": 8, "As 4s": 1, "the rest": 10}, "states_at_the_fermi_level_per_eV_per_atom_of_its_element": {"Y 4d": 0.24, "Pt 5d": 0.061, "As 4s": 0.004, "As 4p": 0.053}}, "ground_state": {"method": "r²SCAN", "program": "our DFT code", "energy_above_hull_meV_per_atom": 32, "magnetic_order": "none"}, "notes_on_the_results": {"notes": ["Part of Y 4d lies far down, among the s bands, which pull its lower mark down to −9.0 eV, so that isn't given as a value.", "Within 1.5 eV of the Fermi level the density of states, per eV and atom and averaged over about 0.1 eV, is highest (1.03) at −1.15 eV. It stays above half of that from −1.48 to −0.93 eV. Within 1.5 eV of the Fermi level it is lowest (0.085) at +1.20 eV."]}, "run_times": {"this_property": ["Our DFT code, r²SCAN single point with density of states (10 atoms, 300 k-points, 1,620-point k-mesh for the density of states): 25 s on 16 vCPUs (AMD EPYC)."]}}